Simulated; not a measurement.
{"formula": "WMo", "space_group": "Pm-3m", "property": "surface energy and work function", "of": {"face": "(1 0 0)", "terminations": ["W, with Mo at 1.58 Å beneath it as cut", "Mo, with W at 1.58 Å beneath it as cut"]}, "method": {"name": "r²SCAN on a slab", "program": "dft", "known_error": "In our r²SCAN tests, work functions were 0.2 eV too low on average and up to 0.7 (37 faces of 16 crystals), and five elements' mean surface energies within 21% of measurement; compounds' are untested."}, "notes": ["The surface stress is rough: in our test on one face of a metal, it went from 0.8 to 1.9 N/m with the mesh and the thickness.", "The cut breaks 40.1 W–Mo (2.74 Å), 10.0 Mo–Mo (3.16 Å) and 10.0 W–W (3.16 Å) bonds per nm², for the two new faces together.", "The slab's two sides differ, so its energy and stress are their means, and any pair of numbers is in the order of the terminations.", "The slab is bare and stoichiometric. A learned potential (PET-OMat) chose its cut and starting positions, from which r²SCAN relaxed it, with its middle held. A reconstruction may have been missed, and no other thickness was tried.", "The values leave out spin–orbit coupling."], "structure": {"cell": {"a": 3.159}, "sites": [["W", "1a", 0, 0, 0], ["Mo", "1b", 0.5, 0.5, 0.5]], "relaxed_in": "r²SCAN", "starting_structure": "a calculated one from the Open Quantum Materials Database", "slab": {"atoms": 10, "thickness_A": 15.8, "surface_cell": {"a": 3.16, "b": 3.16, "gamma": 90.0}}}, "values": {"mean_surface_energy_J_per_m2": 3.97, "work_function_eV": [4.06, 3.8], "mean_tensile_surface_stress_averaged_over_directions_N_per_m": 2.8, "outer_atoms_move_out_from_slab_middle_A": [{"W": -0.18}, {"Mo": -0.15}]}, "ground_state": {"method": "r²SCAN", "program": "dft", "energy_above_hull_meV_per_atom": 0, "magnetic_order": "none"}, "notes_on_the_results": {"notes": ["Another cut of this face gives 3.58 J/m²."]}, "run_times": {"this_property": ["The learned potential PET-OMat, first guess at the structure, which DFT may not use (2 atoms): 6 s on 4 vCPUs (Intel Xeon).", "The learned potential PET-OMat, screening and relaxations of candidate slabs, 3 runs (at most 112 atoms): from 19 s (1 face) to 37 s (7 faces) on 16 vCPUs, summing to 76 s.", "r²SCAN relaxation in a fixed cell, 5 runs (cell with vacuum): from 41 s (10 atoms, 144 k-points, 4 steps) to 8.6 min (36 atoms, 45 k-points, 6 steps) on 16 vCPUs (AMD EPYC), summing to 13 min.", "r²SCAN single point, 4 runs (cell with vacuum): from 13 s (14 atoms, 234 k-points) to 51 s (36 atoms, 91 k-points) on 16 vCPUs (AMD EPYC), summing to 1.8 min.", "r²SCAN single point, 6 runs: from 9 s (2 atoms, 6,804 k-points) to 81 s (4 atoms, 3,276 k-points) on 4 vCPUs (AMD EPYC), summing to 3.6 min.", "Together these used 4.5 vCPU-hours.", "These runs were for 5 cuts of its faces together."]}}